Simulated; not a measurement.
{"formula": "Ca2N", "space_group": "Fd-3m", "property": "plasma frequency and Fermi velocity", "method": {"name": "r²SCAN", "program": "The DFT code and BoltzTraP2 26.3.1", "known_error": "In our tests on 28 metals, its plasma frequencies missed the measured ones by 13% in the median and were mostly too high, most of all in the magnets Fe and FeSn, at 1.7 and 2.6 times the measured."}, "notes": ["BoltzTraP2 interpolated the bands from 84 irreducible k-points. The sums over the Fermi surface are at 300 K, without spin–orbit coupling. The plasma frequency is Drude's, unscreened. All electrons are taken to have one mean free path λ, which isn't calculated. Correlations that make electrons heavier are left out."], "caution": "Some of these results are doubtful; see the notes after them.", "structure": {"origin_choice": 2, "cell": {"a": 10.34}, "sites": [["Ca", "32e", 0.2348, 0.2348, 0.2348], ["N", "16c", 0, 0, 0]], "relaxed_in": "r²SCAN", "starting_structure": "a guess, made by putting other elements into another crystal's structure, and relaxing or resizing it with learned potentials"}, "values": {"plasma_frequency_eV": 0.42, "rms_fermi_velocity_1e5_m_per_s": 1.86, "resistivity_times_mean_free_path_1e-16_ohm_m2": 626}, "measured": ["Measured on Ca2N (R-3m): plasma energy 2.78 eV (Drude-Lorentz fit to reflectivity)."], "ground_state": {"method": "r²SCAN", "program": "dft", "energy_above_hull_meV_per_atom": 17, "magnetic_order": "none"}, "notes_on_the_results": {"notes": ["On their own k-mesh, these sums have 0.045 states per eV and atom at the Fermi level.", "In this method it has few carriers, whose number rests on a slight overlap of the bands, so these figures are only rough.", "The remaining notes are on the crystal's structure and ground state.", "The crystal lies 17 meV per atom above another structure of this formula, a measured one (COD 2200084) in space group R-3m.", "The ground state's bands, in r²SCAN, touch or overlap only slightly, and that functional can close a real gap."]}, "run_times": {"this_property": ["r²SCAN single point with band energies, 2 runs (12 atoms, 6×6×6 k-mesh): 21 s (bands at 20 k-points) and 25 s (bands at 35 k-points) on 4 vCPUs (Intel Xeon).", "r²SCAN single point with band energies, 3 runs (12 atoms, 6×6×6 k-mesh): from 5 s (bands at 84 k-points) to 25 s (bands at 320 k-points) on 16 vCPUs, summing to 43 s.", "BoltzTraP2, band interpolation and Boltzmann transport, 3 runs (12 atoms, 3 bands): from 2 s (84 irreducible k-points) to 3 s (35 irreducible k-points) on 4 vCPUs (AMD EPYC), summing to 8 s.", "Together these used 15 vCPU-minutes."]}}